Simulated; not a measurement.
{"formula": "CrRu3Si2", "space_group": "P4/mmm", "property": "electric field gradients and quadrupole couplings", "method": {"name": "r²SCAN", "program": "dft", "known_error": "In our tests on 74 crystals, none a known magnet or with a U, 83 quadrupole couplings lay typically 10% from the measured ones, but small ones can be far off, and in four salts with nearly degenerate d orbitals Fe's Mössbauer splittings were mostly 1.6 to 3 times too large."}, "notes": ["The gradients are for atoms at rest. Vzz is the tensor's principal value of largest size. A coupling is the size of eQVzz/h, for the isotope's tabulated quadrupole moment Q (Stone, IAEA, INDC(NDS)-0833, 2021). A site's number counts its element's sites in the structure's order.", "The gradients are those of the magnetic state, whose order, uneven filling of the orbitals or slight distortion can give a site a gradient or an asymmetry that the structure's symmetry forbids. Where it makes a site's atoms differ, the largest is given. An NQR line leaves out the hyperfine field of that order, which would split it.", "The remaining notes are on the crystal's structure and ground state.", "r²SCAN puts the magnetic metals Cr, Fe and Co too low in energy beside many of their compounds, so one that has been made can seem unstable, most of all where that element is among its competing phases.", "r²SCAN can give a metal moments that are too large, or that the real one lacks, and can choose the wrong order."], "caution": "Some of these results are doubtful; see the notes after them.", "structure": {"cell": {"a": 2.905, "c": 9.024}, "sites": [["Cr", "1a", 0, 0, 0], ["Ru", "1d", 0.5, 0.5, 0.5], ["Ru", "2h", 0.5, 0.5, 0.1836], ["Si", "2g", 0, 0, 0.3346]], "relaxed_in": "r²SCAN", "starting_structure": "a calculated one from the Alexandria database"}, "values": {"sites": {"Cr": {"Vzz_1e21_V_per_m2": 2.45, "asymmetry": 0.0, "Vzz_axis": "along c", "isotope": "53Cr", "quadrupole_coupling_size_MHz": 8.88, "highest_NQR_line_MHz": 4.44}, "Ru1": {"Vzz_1e21_V_per_m2": -2.21, "asymmetry": 0.0, "isotope": "101Ru", "quadrupole_coupling_size_MHz": 24.6, "highest_NQR_line_MHz": 7.37}, "Ru2": {"Vzz_1e21_V_per_m2": 1.05, "asymmetry": 0.0, "isotope": "101Ru", "quadrupole_coupling_size_MHz": 11.7, "highest_NQR_line_MHz": 3.5}, "Si": {"Vzz_1e21_V_per_m2": -0.69, "asymmetry": 0.0}}}, "ground_state": {"method": "r²SCAN", "program": "dft", "energy_above_hull_meV_per_atom": 97, "magnetic_order": "antiferromagnetic"}, "notes_on_the_results": {"notes": ["By Löwdin's projections, Cr's d orbitals hold 4.89 electrons, and dxy + dx²−y² − (dxz + dyz)/2 − dz² is +0.06, with z along the axis of Vzz. These counts move charge from anions to cations, so they compare only between sites with like neighbours, and to about 0.03 electron. A positive imbalance makes Vzz more positive, but uneven p orbitals, which aren't counted, often outweigh it.", "At Ru1, Ru2 and Si, a coarser mesh of k-points may change the gradient by up to a quarter, or by 0.04 × 10²¹ V/m² where it is small."]}, "run_times": {"this_property": ["r²SCAN single point with electric field gradients, 2 runs (12 atoms, spin-polarised): 12 s (576 k-points) and 25 s (1,600 k-points) on 16 vCPUs (AMD EPYC).", "r²SCAN single point (12 atoms, 576 k-points, spin-polarised): 15 s on 16 vCPUs (AMD EPYC).", "Together these used 14 vCPU-minutes."]}}